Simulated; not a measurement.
{"material": "amorphous SiO₂/largely crystalline HfO₂ with an oxide layer of 50% Mg and 50% W, at 3.6×10¹⁴ cations/cm²", "family": "thinner and thicker dipole layers between amorphous silica and largely crystalline hafnia", "design": {"dopant": "Mg", "codopant": "W", "share": 50, "cations": 4}, "added_cations_1e14_per_cm2": {"Mg": 1.81, "W": 1.81}, "method": "Learned potentials made this structure. NEP89 quenched the two films, and PET-MAD relaxed them, and then, with every mass set to 25 u, melted the middle of the stack at 5000 K, held it at 3200 K for 4.5 ps, cooled it to 1400 K in 9 ps and then to 100 K, and relaxed it. r²SCAN at 500 eV (PAW, Γ point, dipole correction) then relaxed it for up to 12 steps, towards 0.12 eV/Å. Atoms tagged 0 stayed where the potentials put them, and those tagged 2 moved as one body. The undoped stacks' and crystalline oxides' values were calculated beforehand in the DFT code, with the same PAW files. A threshold shift is the vacuum step of a blank, which is the same stack with a layer of HfO₂, less this stack's. The blank's layer has as many cations as this one. What HSE06 adds to the blank is taken from a blank with eight. No cell was tested for whether bonds still join the silica to the hafnia.", "check_against_measurements": "At this dose the method failed its check. With La, Al and Y, mean shifts from the blank were 0.165 V off, where predicting no shift gives 0.166, though the three came out in the measured order. From the stack with no layer, which wasn't the check's zero, they were 0.05 V off. The measured values were interpolated or scaled from other doses, and the other elements and quantities are unchecked at this one. Measured with Mg alone, in other stacks: −0.2 V (Ritzenthaler et al., ICICDT 2015) and −0.5 V (Sato et al., VLSI Symposium 2008), both at unknown doses. No measured shift was compared for W.", "limits": "There is no silicon channel, gate metal or fixed charge, and the layer was put at the interface by hand. The potentials have no explicit long-range electrostatics. PET-MAD's energies favour large dipoles more than r²SCAN's do, so it probably exaggerates differences between layers. The slab's free faces can set its gap. The melt's height is fixed by an assumed volume for each oxide, which the added thickness mostly repeats.", "note": "This is one small glass. Its step scatters from glass to glass by 0.6 to 1.2 V, depending on the layer, so only the mean of many is a prediction. A state's shares are as the DFT code divides it among the atoms, and another division would give other shares.", "zero_of_the_shifts": "The blank only adds HfO₂ to HfO₂, which should shift nothing, yet its vacuum step lies 0.21 ± 0.05 V from that of the stack with no layer, for an unknown cause. So the zero of these shifts is unsure by about that much, and those from the blank were mostly more negative than the measured ones.", "threshold_shift_of_all_cells_V": {"mean": -0.209, "standard_error": 0.069, "cells": 128, "mean_from_the_stack_with_no_layer": 0.004}, "r2SCAN": {"vacuum_step_hafnia_less_silica_eV": -1.622, "slab_gap_eV": 3.15, "highest_filled_state_shares": {"O": 0.95, "Si": 0.01, "Hf": 0.04, "W": 0.0, "Mg": 0.0}, "lowest_empty_state_shares": {"O": 0.39, "Si": 0.0, "Hf": 0.09, "W": 0.52, "Mg": 0.0}, "threshold_shift_V": -0.084, "largest_force_left_eV_per_angstrom": 0.069, "dopants": {"Mg": {"effective_coordination_number": 4.58, "oxygen_bond_angstrom": 2.077, "share_of_its_oxygens_on_Si": 0.3, "share_of_its_oxygens_on_Hf": 0.8}, "W": {"effective_coordination_number": 4.81, "oxygen_bond_angstrom": 1.855, "share_of_its_oxygens_on_Si": 0.1, "share_of_its_oxygens_on_Hf": 0.8}}, "Si_O_Si_bridges": 45, "oxygens_on_one_Si": 6, "O_O_bonds": 0}, "structure_from_the_learned_potentials": {"cell_angstrom": [10.5, 10.5, 28.0], "elements": "O O O O O Si Si O Si Si Si Si O O O O O O Si O O O Si O Si Si O Si Si O O O O O O Si O O O O Si O O O O Si Si Si O O O Si Si Si O O O O O O O Si O O O Si O O Si Si O O Hf Hf O Hf Hf O Hf O O O O O Hf O O O O Hf O O Hf Hf Hf Hf Hf O Hf O O Hf Hf O O O O O O O O Hf O O Hf O Hf O O O O O Hf O O Hf O O O O O Hf O O O O Hf O Hf O O O Hf O O W W O O Mg O O Mg O O O", "tags": "111000101010110100111100010011000101110011101011010100111101110001110000212121122211121111122121111122212111222222222221211111122122211121121222111111111111", "positions_angstrom": [[7.502, 0.744, 9.878], [1.085, 7.844, 9.647], [0.021, 0.429, 12.248], [3.056, 2.138, 5.305], [9.836, 2.84, 7.597], [6.588, 8.017, 8.554], [6.303, 6.756, 13.169], [6.633, 6.939, 7.35], [2.646, 8.208, 9.335], [5.746, 5.693, 6.862], [6.635, 4.144, 11.968], [9.728, 3.36, 6.043], [9.2, 9.502, 10.664], [7.071, 2.576, 11.899], [7.892, 8.933, 8.399], [2.438, 0.999, 11.413], [4.562, 0.267, 6.472], [6.863, 2.815, 7.537], [7.785, 6.588, 10.789], [0.396, 2.909, 11.814], [8.076, 9.803, 13.168], [6.577, 7.287, 9.975], [1.737, 2.535, 6.138], [1.404, 1.349, 7.214], [3.181, 6.99, 6.717], [0.246, 6.462, 9.884], [0.522, 5.616, 8.546], [4.098, 9.515, 7.338], [9.461, 9.67, 12.329], [0.132, 4.383, 16.904], [2.936, 9.624, 8.49], [5.341, 8.984, 8.228], [10.031, 4.957, 6.168], [7.86, 7.885, 16.763], [1.696, 6.51, 6.316], [0.852, 1.441, 11.302], [3.252, 8.246, 10.839], [2.945, 7.627, 13.701], [3.284, 7.019, 8.352], [5.412, 4.876, 8.223], [3.874, 0.706, 12.111], [0.538, 1.485, 9.718], [6.679, 5.1, 13.369], [1.871, 3.975, 6.907], [5.047, 4.212, 11.743], [6.883, 3.196, 5.943], [1.043, 4.361, 12.155], [3.824, 3.695, 12.621], [3.531, 8.483, 6.216], [2.593, 4.107, 11.72], [0.426, 2.668, 5.182], [3.728, 8.167, 12.383], [5.512, 3.273, 8.337], [0.095, 1.511, 8.17], [9.175, 6.808, 10.041], [7.642, 7.184, 12.312], [0.588, 5.596, 11.211], [0.899, 4.579, 13.728], [6.562, 4.777, 5.813], [5.214, 0.672, 11.208], [2.287, 2.168, 15.342], [8.567, 10.135, 9.277], [9.449, 0.382, 8.072], [4.343, 6.039, 6.137], [8.344, 2.953, 5.335], [6.436, 1.604, 10.709], [5.667, 2.69, 9.791], [7.49, 4.988, 10.896], [0.892, 5.282, 7.008], [4.426, 1.811, 6.095], [4.299, 2.592, 7.519], [5.72, 2.302, 5.247], [7.465, 1.888, 22.388], [0.133, 3.051, 18.48], [2.212, 0.745, 22.807], [0.428, 8.112, 18.576], [3.964, 1.895, 22.387], [6.058, 9.792, 19.033], [8.332, 8.383, 14.689], [2.209, 5.998, 22.815], [0.462, 3.148, 20.808], [9.212, 8.438, 22.756], [3.733, 6.636, 16.698], [4.049, 3.668, 16.885], [3.921, 2.856, 18.773], [5.717, 0.745, 22.81], [5.564, 4.323, 19.202], [9.176, 6.931, 18.767], [5.896, 2.029, 18.214], [7.384, 3.482, 18.601], [9.198, 4.334, 19.23], [0.46, 5.674, 21.0], [3.96, 7.148, 22.385], [2.201, 0.68, 16.855], [9.213, 9.806, 21.278], [0.396, 3.302, 15.205], [7.388, 7.985, 18.7], [0.844, 9.993, 17.922], [9.224, 6.092, 16.846], [7.703, 4.622, 16.988], [9.21, 5.996, 22.818], [0.462, 1.891, 22.388], [5.714, 9.81, 21.282], [9.114, 3.09, 14.716], [5.712, 6.001, 22.814], [2.246, 7.492, 18.965], [9.055, 9.535, 18.99], [4.509, 1.069, 15.863], [7.465, 0.423, 20.99], [5.712, 3.187, 22.762], [9.213, 3.183, 22.77], [2.211, 9.812, 21.278], [2.209, 8.44, 22.751], [0.461, 8.4, 20.798], [7.463, 7.146, 22.387], [0.461, 0.427, 20.992], [9.212, 4.556, 21.295], [7.472, 3.146, 20.809], [5.708, 8.441, 22.757], [5.158, 9.208, 16.601], [3.963, 8.4, 20.799], [6.162, 7.615, 14.523], [3.978, 8.055, 15.461], [1.984, 2.185, 18.483], [3.83, 0.689, 18.172], [9.366, 0.216, 17.323], [0.248, 1.658, 16.708], [7.467, 8.395, 20.8], [3.961, 5.673, 21.002], [7.316, 0.332, 16.816], [3.966, 0.426, 20.994], [5.712, 4.561, 21.292], [2.214, 3.186, 22.762], [8.898, 1.971, 18.398], [0.358, 7.336, 16.707], [9.627, 9.598, 15.664], [0.46, 7.148, 22.384], [10.151, 8.504, 13.296], [3.802, 6.342, 18.682], [9.211, 0.74, 22.808], [2.702, 4.604, 19.12], [7.464, 5.672, 21.001], [2.209, 4.559, 21.291], [3.964, 3.148, 20.805], [5.004, 7.128, 12.289], [4.279, 2.828, 15.342], [5.645, 0.202, 17.51], [3.742, 4.238, 14.138], [5.693, 7.032, 18.861], [0.803, 8.51, 15.017], [3.939, 9.755, 12.844], [2.47, 9.39, 15.792], [7.617, 4.225, 15.018], [8.815, 6.396, 14.924], [5.995, 3.084, 15.049], [4.04, 2.073, 13.054]]}, "structure_after_r2SCAN": {"cell_angstrom": [10.5, 10.5, 28.0], "elements": "O O O O O Si Si O Si Si Si Si O O O O O O Si O O O Si O Si Si O Si Si O O O O O O Si O O O O Si O O O O Si Si Si O O O Si Si Si O O O O O O O Si O O O Si O O Si Si O O Hf Hf O Hf Hf O Hf O O O O O Hf O O O O Hf O O Hf Hf Hf Hf Hf O Hf O O Hf Hf O O O O O O O O Hf O O Hf O Hf O O O O O Hf O O Hf O O O O O Hf O O O O Hf O Hf O O O Hf O O W W O O Mg O O Mg O O O", "tags": "111000101010110100111100010011000101110011101011010100111101110001110000212121122211121111122121111122212111222222222221211111122122211121121222111111111111", "positions_angstrom": [[7.583, 0.811, 9.85], [1.103, 7.907, 9.588], [0.179, 0.53, 12.181], [3.056, 2.138, 5.305], [9.836, 2.84, 7.597], [6.588, 8.017, 8.554], [6.428, 6.947, 13.09], [6.633, 6.939, 7.35], [2.667, 8.223, 9.323], [5.746, 5.693, 6.862], [6.78, 4.283, 11.882], [9.728, 3.36, 6.043], [9.302, 9.577, 10.609], [7.145, 2.693, 11.839], [7.892, 8.933, 8.399], [2.576, 1.11, 11.276], [4.562, 0.267, 6.472], [6.863, 2.815, 7.537], [7.876, 6.668, 10.716], [0.621, 3.02, 11.823], [8.238, 9.962, 13.088], [6.576, 7.26, 9.955], [1.737, 2.535, 6.138], [1.404, 1.349, 7.214], [3.181, 6.99, 6.717], [0.26, 6.543, 9.818], [0.522, 5.616, 8.546], [4.098, 9.515, 7.338], [9.606, 9.791, 12.241], [0.434, 4.704, 16.709], [2.936, 9.624, 8.49], [5.341, 8.984, 8.228], [10.031, 4.957, 6.168], [8.138, 8.178, 16.6], [1.696, 6.51, 6.316], [0.99, 1.554, 11.246], [3.266, 8.294, 10.825], [2.955, 7.848, 13.686], [3.284, 7.019, 8.352], [5.412, 4.876, 8.223], [3.993, 0.847, 12.016], [0.557, 1.587, 9.7], [6.802, 5.293, 13.247], [1.871, 3.975, 6.907], [5.227, 4.45, 11.517], [6.883, 3.196, 5.943], [1.223, 4.518, 12.033], [3.992, 3.911, 12.372], [3.531, 8.483, 6.216], [2.747, 4.314, 11.479], [0.426, 2.668, 5.182], [3.756, 8.315, 12.357], [5.512, 3.273, 8.337], [0.095, 1.511, 8.17], [9.209, 6.953, 9.908], [7.743, 7.346, 12.194], [0.587, 5.703, 11.15], [1.205, 4.841, 13.586], [6.562, 4.777, 5.813], [5.373, 0.658, 11.2], [2.57, 2.497, 15.119], [8.582, 10.148, 9.258], [9.449, 0.382, 8.072], [4.343, 6.039, 6.137], [8.344, 2.953, 5.335], [6.528, 1.664, 10.692], [5.649, 2.671, 9.782], [7.731, 5.054, 10.842], [0.892, 5.282, 7.008], [4.426, 1.811, 6.095], [4.299, 2.592, 7.519], [5.72, 2.302, 5.247], [7.805, 2.363, 22.159], [0.439, 3.412, 18.302], [2.552, 1.219, 22.579], [0.749, 8.501, 18.366], [4.304, 2.369, 22.159], [6.384, 10.211, 18.831], [8.581, 8.564, 14.591], [2.549, 6.473, 22.587], [0.802, 3.622, 20.58], [9.552, 8.912, 22.528], [4.049, 6.996, 16.535], [4.34, 4.042, 16.655], [4.23, 3.266, 18.557], [6.057, 1.219, 22.582], [5.89, 4.744, 18.982], [9.489, 7.332, 18.625], [6.185, 2.42, 17.997], [7.684, 3.823, 18.409], [9.53, 4.759, 18.979], [0.8, 6.148, 20.772], [4.3, 7.623, 22.157], [2.527, 1.026, 16.658], [9.553, 10.28, 21.05], [0.657, 3.583, 15.041], [7.711, 8.39, 18.521], [1.164, 10.374, 17.739], [9.534, 6.36, 16.772], [7.975, 4.93, 16.807], [9.55, 6.471, 22.59], [0.801, 2.366, 22.16], [6.054, 10.284, 21.054], [9.379, 3.355, 14.548], [6.052, 6.475, 22.586], [2.571, 7.904, 18.769], [9.366, 9.943, 18.751], [4.738, 1.402, 15.678], [7.805, 0.898, 20.762], [6.052, 3.661, 22.534], [9.553, 3.657, 22.542], [2.551, 10.286, 21.05], [2.549, 8.914, 22.522], [0.801, 8.874, 20.57], [7.803, 7.62, 22.159], [0.801, 0.901, 20.764], [9.552, 5.03, 21.067], [7.812, 3.62, 20.581], [6.048, 8.915, 22.528], [5.453, 9.569, 16.416], [4.303, 8.875, 20.57], [6.376, 7.82, 14.437], [4.254, 8.4, 15.307], [2.311, 2.594, 18.262], [4.137, 1.045, 17.998], [9.665, 0.577, 17.076], [0.562, 1.993, 16.518], [7.807, 8.87, 20.572], [4.301, 6.147, 20.774], [7.602, 0.716, 16.59], [4.306, 0.901, 20.766], [6.052, 5.035, 21.064], [2.554, 3.66, 22.534], [9.211, 2.341, 18.214], [0.645, 7.632, 16.544], [9.911, 9.852, 15.499], [0.8, 7.622, 22.156], [10.314, 8.617, 13.166], [4.138, 6.761, 18.517], [9.551, 1.214, 22.58], [3.03, 5.027, 18.914], [7.804, 6.147, 20.773], [2.549, 5.033, 21.063], [4.304, 3.623, 20.577], [5.062, 7.319, 12.316], [4.542, 3.163, 15.129], [5.934, 0.582, 17.296], [3.995, 4.505, 13.874], [6.015, 7.451, 18.695], [1.119, 8.714, 14.806], [3.977, 9.913, 12.798], [2.752, 9.728, 15.639], [7.922, 4.557, 14.859], [9.048, 6.569, 14.832], [6.263, 3.359, 14.835], [4.199, 2.296, 12.815]]}, "run_times": ["melt and quench of 2 cells with the learned potential PET-MAD, 64 runs (156 atoms): 2,168 to 6,032 s each on 4 vCPUs (AMD EPYC, Intel Xeon).", "r²SCAN relaxation, 128 runs (156 atoms): 76 to 901 s each on 16 vCPUs (AMD EPYC, Intel Xeon).", "HSE06 single point, 4 runs (156 atoms): 387 to 695 s each on 16 vCPUs (AMD EPYC)."]}